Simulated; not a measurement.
{"formula": "La2CuAlS5", "space_group": "Cmc2_1", "property": "Seebeck coefficient against doping and temperature", "of": {"carriers": "electrons"}, "method": {"name": "Boltzmann equation at a constant relaxation time, on r²SCAN's bands with spin–orbit coupling", "program": "The DFT code and BoltzTraP2 26.3.1", "known_error": "In our only tests with gaps over 1 eV in r²SCAN, on three oxides and TiCoSb, whose gaps reach 2.2 eV, it fell short of all 14 measured coefficients, typically by a third. Our checks add no k-points between the lines that a note describes, so a value can occasionally be off by several times what they show, above all where many bands cross near an edge, as in a supercell."}, "notes": ["Each mass is that of one parabolic band with as many electrons and the same conductivity or Seebeck coefficient.", "The values without an axis are for grains of all orientations side by side.", "While one sign of carrier conducts, the coefficient depends on how the relaxation time changes with energy, and not on its length. The second set of values has scattering in proportion to the density of states, which in doped crystals missed measurements by more, nearly always falling short, and sometimes had the wrong sign.", "The highest power factor is sought among the dopings of 10¹⁷ to 10²¹ per cm³ that give the coefficient the carriers' own sign, and leave the Fermi level within 0.5 eV of the gap.", "Doping only moves the Fermi level in the static crystal's bands, which is crude at 10²¹ per cm³. Phonon drag and polarons are left out, and whether the crystal can be so doped or so heated isn't calculated.", "The remaining notes are on the crystal's structure and ground state.", "r²SCAN puts Cu's and Ag's filled d levels too high, so such a compound's gap is typically 0.6 to 1.1 eV too narrow, and can close."], "structure": {"cell": {"a": 3.991, "b": 17.136, "c": 11.165}, "sites": [["La", "4a", 0, 0.1146, 0], ["La", "4a", 0, 0.12, 0.3807], ["Cu", "4a", 0, 0.2436, 0.5925], ["Al", "4a", 0, 0.4058, 0.2127], ["S", "4a", 0, 0.0414, 0.6376], ["S", "4a", 0, 0.3057, 0.3497], ["S", "4a", 0, 0.3107, 0.0467], ["S", "4a", 0, 0.3573, 0.6876], ["S", "4a", 0, 0.4915, 0.3892]], "relaxed_in": "r²SCAN", "starting_structure": "a calculated one from the Alexandria database"}, "values": {"net_doping_per_cm3": [1e+18, 1e+19, 1e+20, 1e+21], "seebeck_coefficient_microvolt_per_K": {"300 K": [-485, -290, -117, -25], "600 K": [-572, -375, -186, -48], "900 K": [-620, -423, -230, -69]}, "seebeck_coefficient_with_scattering_by_density_of_states_microvolt_per_K": {"300 K": [-440, -246, -83, 1], "600 K": [-526, -330, -145, -8], "900 K": [-574, -377, -186, -25]}, "seebeck_coefficient_by_axis_microvolt_per_K": {"a": {"300 K": [-485, -289, -117, -29], "600 K": [-575, -378, -190, -59], "900 K": [-627, -430, -238, -85]}, "b": {"300 K": [-483, -287, -109, -36], "600 K": [-556, -358, -164, -48], "900 K": [-594, -399, -204, -57]}, "c": {"300 K": [-486, -291, -118, null], "600 K": [-574, -377, -188, null], "900 K": [-618, -420, -226, null]}}, "conductivity_over_relaxation_time_1e18_per_ohm_m_s": {"300 K": [0.034, 0.34, 3.4, 26], "600 K": [0.033, 0.33, 3.2, 25], "900 K": [0.031, 0.31, 3.0, 24]}, "conductivity_over_relaxation_time_by_axis_1e18_per_ohm_m_s": {"a": {"300 K": [0.053, 0.53, 5.2, 44], "600 K": [0.051, 0.51, 5.0, 43], "900 K": [0.049, 0.49, 4.8, 42]}, "b": {"300 K": [0.013, 0.13, 1.3, 5.8], "600 K": [0.012, 0.12, 1.1, 5.8], "900 K": [0.01, 0.1, 0.94, 5.5]}, "c": {"300 K": [0.037, 0.37, 3.6, null], "600 K": [0.036, 0.36, 3.5, null], "900 K": [0.034, 0.34, 3.3, null]}}, "undoped_seebeck_coefficient_microvolt_per_K": {"600 K": -313, "900 K": -281}, "undoped_seebeck_coefficient_with_scattering_by_density_of_states_microvolt_per_K": {"600 K": -664, "900 K": -557}, "undoped_seebeck_coefficient_by_axis_microvolt_per_K": {"a": {"600 K": -511, "900 K": -295}, "b": {"600 K": 593, "900 K": 298}, "c": {"600 K": -858, "900 K": -683}}, "undoped_conductivity_over_relaxation_time_1e18_per_ohm_m_s": {"600 K": 9.8e-06, "900 K": 0.0014}, "undoped_conductivity_over_relaxation_time_by_axis_1e18_per_ohm_m_s": {"a": {"600 K": 1.3e-05, "900 K": 0.0022}, "b": {"600 K": 7.8e-06, "900 K": 0.00089}, "c": {"600 K": 8.1e-06, "900 K": 0.0012}}, "undoped_carriers_of_each_sign_per_cm3": {"600 K": 190000000000000.0, "900 K": 3.1e+16}, "fermi_level_above_the_conduction_band_bottom_eV": {"300 K": [-0.08, -0.02, 0.07, 0.36], "600 K": [-0.22, -0.1, 0.05, 0.35], "900 K": [-0.37, -0.19, 0.0, 0.33]}, "conductivity_mass_in_electron_masses": {"300 K": [0.82, 0.82, 0.84, 1.1], "600 K": [0.86, 0.86, 0.88, 1.1], "900 K": [0.91, 0.91, 0.93, 1.2]}, "seebeck_mass_in_electron_masses": {"300 K": [0.94, 0.94, 0.94, 0.83], "600 K": [0.92, 0.92, 0.92, 0.8], "900 K": [0.9, 0.9, 0.89, 0.78]}, "highest_power_factor_over_relaxation_time_1e10_W_per_m_K2_s": {"300 K": 4.6, "600 K": 12, "900 K": 18}, "doping_at_that_power_factor_per_cm3": {"300 K": 7e+19, "600 K": 2e+20, "900 K": 3e+20}, "seebeck_coefficient_at_that_power_factor_microvolt_per_K": {"300 K": -136, "600 K": -149, "900 K": -158}, "gap_of_these_bands_eV": 1.36}, "ground_state": {"method": "r²SCAN", "program": "dft", "energy_above_hull_meV_per_atom": 41, "magnetic_order": "none"}, "notes_on_the_results": {"notes": ["The bands have a gap of 1.36 eV, against a gap of 1.36 eV without spin–orbit coupling. r²SCAN puts empty f bands too low and filled ones too high, so these results would be unreliable if the narrow f bands of La lay near a band edge, which this calculation doesn't tell.", "Within 0.3 eV of their bottom, the conduction bands have minima at the zone-boundary point k = (0, 1, 0) (one valley). Here k is in the reciprocal axes of the conventional cell. Valleys with a barrier of under 15 meV between them count as one. Where two bands cross, the interpolation can make the crossing look like a valley.", "The sums count the calculated bands' states within 1.2 eV of the band edges, with BoltzTraP2's limit on the Fermi function's argument (fd._FD_XMAX) set to 60. For the second set, our script finds the mean squared velocity at each energy in bins of 0.005 meV, on up to eight randomly shifted k-meshes.", "BoltzTraP2 interpolated the bands from 247 k-points that symmetry leaves distinct, and misses further points near the edges by about 1 meV. The crystal's lattice planes lie up to 11.2 Å apart, so each k-point near a band edge was put on a line of 12 across the zone, at right angles to those planes. As a check, the sums were repeated with lines of half as many, and with a Fourier series that is smoother from one line to the next, each time with other random shifts. That changes the given tables of Seebeck coefficients and conductivities by 5% or less, with a coefficient's size taken as at least 86 μV/K and at most 500. Any that it changes by over 5%, or doesn't give, is null, as is an axis's coefficient wherever its conductivity is. So is any mass or power factor that rests on one, or itself changes by over 10%, or whose best doping isn't settled.", "The undoped values hang on the gap, and the coefficient above all on the assumption that electrons and holes have the same relaxation time. At 600 and 900 K they hold only for a perfect crystal, since a real one's defects can outnumber so few carriers. At 300 K so few carriers cross the gap that they aren't given."]}, "run_times": {"this_property": ["r²SCAN+SOC single point with band energies, 3 runs (18 atoms, 24 k-points): from 46 s (bands at 27 k-points) to 1.8 min (bands at 83 k-points) on 16 vCPUs (Intel Xeon), summing to 3.9 min.", "r²SCAN+SOC single point with band energies (18 atoms, 24 k-points, bands at 147 k-points): 7.3 min on 16 vCPUs (Intel Xeon).", "BoltzTraP2, band interpolation and Boltzmann transport, 3 runs (18 atoms, 28 bands): from 22 s (247 irreducible k-points) to 26 s (168 irreducible k-points) on 4 vCPUs (AMD EPYC), summing to 70 s.", "BoltzTraP2, band interpolation and search for valleys (18 atoms, 28 bands, 106 irreducible k-points): 3 s on 4 vCPUs (Intel Xeon).", "Together these used 3.1 vCPU-hours."]}}